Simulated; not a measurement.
{"material": "amorphous SiO₂/largely crystalline HfO₂ with an oxide layer of Nb, at 10.9×10¹⁴ cations/cm²", "family": "thinner and thicker dipole layers between amorphous silica and largely crystalline hafnia", "design": {"dopant": "Nb", "codopant": null, "share": 50, "cations": 12}, "added_cations_1e14_per_cm2": {"Nb": 10.88}, "method": "Learned potentials made this structure. NEP89 quenched the two films, and PET-MAD relaxed them, and then, with every mass set to 25 u, melted the middle of the stack at 5000 K, held it at 3200 K for 4.5 ps, cooled it to 1400 K in 9 ps and then to 100 K, and relaxed it. r²SCAN at 500 eV (PAW, Γ point, dipole correction) then relaxed it for up to 12 steps, towards 0.12 eV/Å. Atoms tagged 0 stayed where the potentials put them, and those tagged 2 moved as one body. The undoped stacks' and crystalline oxides' values were calculated beforehand in the DFT code, with the same PAW files. A threshold shift is the vacuum step of a blank, which is the same stack with a layer of HfO₂, less this stack's. The blank's layer has as many cations as this one. What HSE06 adds to the blank is taken from a blank with eight. No cell was tested for whether bonds still join the silica to the hafnia.", "check_against_measurements": "At this dose the method failed its check. With La, Al and Y, mean shifts from the blank were 0.37 V off, where predicting no shift gives 0.29, though the three came out in the measured order. From the stack with no layer, which wasn't the check's zero, they were 0.20 V off. The measured values were interpolated or scaled from other doses, and the other elements and quantities are unchecked at this one. No measured shift was compared for Nb.", "limits": "There is no silicon channel, gate metal or fixed charge, and the layer was put at the interface by hand. The potentials have no explicit long-range electrostatics. PET-MAD's energies favour large dipoles more than r²SCAN's do, so it probably exaggerates differences between layers. The slab's free faces can set its gap. The melt's height is fixed by an assumed volume for each oxide, which the added thickness mostly repeats.", "note": "This is one small glass. Its step scatters from glass to glass by 0.6 to 1.2 V, depending on the layer, so only the mean of many is a prediction. A state's shares are as the DFT code divides it among the atoms, and another division would give other shares.", "zero_of_the_shifts": "The blank only adds HfO₂ to HfO₂, which should shift nothing, yet its vacuum step lies 0.41 ± 0.05 V from that of the stack with no layer, for an unknown cause. So the zero of these shifts is unsure by about that much, and those from the blank were mostly more negative than the measured ones.", "threshold_shift_of_all_cells_V": {"mean": -0.447, "standard_error": 0.063, "cells": 127, "mean_from_the_stack_with_no_layer": -0.03}, "r2SCAN": {"vacuum_step_hafnia_less_silica_eV": -0.291, "slab_gap_eV": 2.714, "highest_filled_state_shares": {"Si": 0.0, "O": 0.96, "Hf": 0.04, "Nb": 0.0}, "lowest_empty_state_shares": {"Si": 0.01, "O": 0.3, "Hf": 0.01, "Nb": 0.69}, "threshold_shift_V": -1.162, "largest_force_left_eV_per_angstrom": 0.284, "dopants": {"Nb": {"effective_coordination_number": 5.0, "oxygen_bond_angstrom": 1.94, "share_of_its_oxygens_on_Si": 0.18, "share_of_its_oxygens_on_Hf": 0.62}}, "Si_O_Si_bridges": 43, "oxygens_on_one_Si": 10, "O_O_bonds": 0}, "structure_from_the_learned_potentials": {"cell_angstrom": [10.5, 10.5, 32.0], "elements": "Si O Si O O O O O O Si O O Si O O O Si O O O Si O O O Si O O O O O Si O Si Si Si Si Si Si O O O O O Si Si O O O Si O O Si O Si Si O O Si O Si O O O O Si O O O O O Si O O O O Hf O O O O Hf O O Hf O Hf Hf O O O O O Hf O Hf O Hf O Hf Hf Hf O Hf O Hf O Hf O Hf O O Hf O O Hf O Hf O O O O O O Hf Hf Hf Hf O O O O Hf O O O O O O O O O Hf O O Nb O Nb O O Nb O O O Nb O O O Nb O O O Nb O O O Nb O O O O Nb O O Nb O O O Nb Nb O O Nb O O O O", "tags": "110101100111101110000000111110101111000111001001001010011001101110010001122221121222121211112112111212122211222112112211121112211222222211112212111111111111111111111111111111111111111111", "positions_angstrom": [[8.86, 2.643, 11.622], [8.132, 2.124, 12.975], [9.562, 9.841, 6.774], [9.503, 6.885, 20.651], [8.583, 8.67, 6.166], [10.347, 2.75, 12.189], [0.315, 0.35, 11.074], [3.155, 3.699, 8.329], [9.185, 4.072, 6.069], [2.924, 5.467, 11.641], [2.723, 0.438, 10.088], [2.77, 9.449, 12.975], [7.757, 8.147, 9.958], [2.905, 9.26, 8.062], [3.806, 8.649, 10.59], [5.36, 2.648, 13.085], [2.706, 9.372, 9.654], [1.441, 1.63, 7.765], [7.373, 2.01, 6.248], [2.531, 6.176, 7.779], [7.741, 3.559, 6.7], [5.068, 5.57, 8.059], [2.299, 7.861, 5.838], [6.284, 1.317, 8.52], [1.623, 1.322, 10.857], [2.222, 1.999, 12.209], [1.281, 2.674, 10.003], [4.023, 4.396, 12.071], [6.227, 0.215, 12.824], [8.574, 0.166, 7.791], [6.399, 9.222, 12.361], [7.752, 3.458, 8.356], [3.649, 8.319, 12.182], [7.03, 2.458, 9.455], [5.471, 3.761, 11.918], [0.989, 2.462, 15.431], [7.122, 0.737, 7.264], [2.515, 6.272, 6.161], [0.587, 4.054, 7.784], [0.037, 8.596, 12.473], [9.376, 7.145, 15.151], [3.282, 5.735, 10.101], [2.121, 0.061, 5.86], [1.067, 1.28, 6.196], [7.879, 5.437, 11.58], [4.037, 5.784, 5.684], [10.129, 0.573, 5.861], [1.309, 8.664, 10.102], [3.575, 5.255, 8.613], [0.416, 9.106, 7.286], [8.571, 4.126, 11.007], [7.108, 8.424, 6.865], [8.918, 5.96, 12.721], [5.492, 5.781, 6.498], [1.964, 9.177, 6.735], [6.73, 9.071, 10.785], [5.16, 8.263, 12.738], [1.657, 3.068, 8.501], [7.347, 8.009, 8.424], [1.293, 3.28, 12.665], [9.226, 8.788, 10.205], [6.373, 9.893, 6.705], [2.951, 6.878, 12.412], [1.528, 4.726, 11.955], [0.077, 9.246, 10.954], [0.985, 2.749, 5.486], [1.237, 5.369, 5.613], [8.215, 1.78, 10.389], [6.233, 7.219, 6.232], [6.572, 4.59, 6.172], [0.334, 4.105, 6.184], [7.718, 6.626, 10.525], [0.599, 4.578, 22.221], [2.369, 8.221, 24.693], [0.606, 3.288, 26.508], [4.118, 7.108, 24.98], [5.863, 5.701, 24.494], [6.123, 5.953, 20.918], [4.093, 1.521, 22.824], [7.622, 0.481, 26.445], [5.892, 0.498, 22.08], [4.114, 3.292, 26.506], [0.612, 0.479, 26.451], [4.111, 1.857, 24.982], [4.6, 9.408, 22.583], [0.618, 7.105, 24.986], [9.297, 5.83, 22.344], [7.609, 3.291, 26.504], [7.671, 1.222, 22.807], [6.766, 9.102, 21.204], [0.892, 9.818, 22.621], [1.137, 4.249, 19.42], [9.36, 4.44, 26.081], [9.718, 7.994, 17.464], [5.597, 6.36, 18.911], [2.356, 0.444, 24.496], [9.55, 0.447, 22.442], [2.085, 1.74, 21.106], [0.772, 9.424, 17.784], [2.359, 4.44, 26.081], [3.835, 9.417, 19.195], [5.861, 2.972, 24.686], [7.195, 3.436, 20.508], [4.11, 5.732, 26.447], [0.607, 1.854, 24.979], [4.124, 8.54, 26.508], [0.67, 8.333, 21.253], [0.588, 6.997, 22.884], [5.862, 4.442, 26.075], [7.617, 8.54, 26.506], [5.868, 8.224, 24.685], [10.359, 4.055, 17.676], [8.701, 4.056, 21.654], [9.36, 5.7, 24.5], [2.289, 5.67, 22.4], [3.309, 4.255, 21.479], [9.37, 9.693, 26.077], [9.371, 8.222, 24.693], [0.291, 1.971, 22.846], [1.064, 0.976, 14.771], [4.93, 3.041, 16.803], [0.622, 8.537, 26.513], [4.432, 0.46, 20.52], [2.812, 10.464, 22.324], [0.289, 2.986, 20.98], [7.613, 1.856, 24.975], [5.87, 9.69, 26.076], [9.179, 9.066, 21.779], [2.425, 9.269, 20.715], [5.865, 0.448, 24.494], [7.608, 5.733, 26.453], [7.617, 7.107, 24.98], [4.114, 0.481, 26.45], [2.359, 2.968, 24.696], [9.366, 0.447, 24.49], [2.354, 5.696, 24.498], [2.19, 7.969, 18.431], [10.321, 9.106, 19.596], [4.064, 6.829, 22.813], [5.635, 2.792, 21.52], [0.612, 5.729, 26.458], [2.369, 9.69, 26.082], [7.676, 2.315, 17.574], [9.36, 2.975, 24.688], [3.799, 2.571, 20.899], [7.537, 6.941, 22.814], [9.221, 7.623, 13.455], [10.107, 0.587, 17.737], [6.491, 4.99, 12.257], [5.679, 7.481, 21.965], [4.911, 0.257, 17.748], [10.097, 2.982, 16.026], [1.928, 2.649, 16.792], [6.663, 1.722, 14.062], [7.098, 8.278, 16.141], [3.73, 2.652, 19.041], [8.722, 5.13, 17.187], [8.304, 7.013, 16.967], [4.235, 9.09, 15.284], [7.027, 3.29, 15.158], [3.545, 1.028, 15.506], [8.658, 1.251, 18.771], [7.226, 1.491, 20.148], [1.864, 6.64, 20.68], [7.512, 7.238, 18.828], [2.491, 10.14, 14.76], [7.674, 8.572, 13.196], [6.504, 0.472, 15.478], [6.297, 5.771, 16.896], [2.442, 0.14, 18.123], [8.377, 8.575, 20.069], [1.0, 5.668, 17.302], [5.031, 8.237, 17.868], [5.61, 9.443, 16.411], [9.343, 3.18, 19.265], [3.767, 5.544, 18.521], [4.724, 7.793, 20.255], [3.589, 1.741, 17.349], [6.604, 3.876, 16.912], [5.911, 3.149, 10.455], [6.403, 4.33, 18.928], [2.048, 6.04, 18.797], [1.463, 9.09, 15.837], [1.454, 3.486, 14.248], [7.946, 9.903, 18.832], [9.795, 1.187, 20.558]]}, "structure_after_r2SCAN": {"cell_angstrom": [10.5, 10.5, 32.0], "elements": "Si O Si O O O O O O Si O O Si O O O Si O O O Si O O O Si O O O O O Si O Si Si Si Si Si Si O O O O O Si Si O O O Si O O Si O Si Si O O Si O Si O O O O Si O O O O O Si O O O O Hf O O O O Hf O O Hf O Hf Hf O O O O O Hf O Hf O Hf O Hf Hf Hf O Hf O Hf O Hf O Hf O O Hf O O Hf O Hf O O O O O O Hf Hf Hf Hf O O O O Hf O O O O O O O O O Hf O O Nb O Nb O O Nb O O O Nb O O O Nb O O O Nb O O O Nb O O O O Nb O O Nb O O O Nb Nb O O Nb O O O O", "tags": "110101100111101110000000111110101111000111001001001010011001101110010001122221121222121211112112111212122211222112112211121112211222222211112212111111111111111111111111111111111111111111", "positions_angstrom": [[8.948, 2.665, 11.626], [8.209, 2.005, 12.908], [9.562, 9.841, 6.774], [9.918, 6.935, 20.87], [8.583, 8.67, 6.166], [10.406, 2.802, 12.276], [0.349, 0.335, 11.053], [3.155, 3.699, 8.329], [9.185, 4.072, 6.069], [3.023, 5.425, 11.649], [2.765, 0.44, 10.078], [3.052, 9.364, 13.111], [7.815, 8.182, 9.955], [2.905, 9.26, 8.062], [3.889, 8.662, 10.597], [5.526, 2.743, 13.273], [2.773, 9.368, 9.666], [1.441, 1.63, 7.765], [7.373, 2.01, 6.248], [2.531, 6.176, 7.779], [7.741, 3.559, 6.7], [5.068, 5.57, 8.059], [2.299, 7.861, 5.838], [6.284, 1.317, 8.52], [1.652, 1.316, 10.842], [2.258, 1.987, 12.184], [1.27, 2.668, 9.996], [4.071, 4.28, 12.002], [6.164, 0.225, 12.97], [8.574, 0.166, 7.791], [6.526, 9.296, 12.41], [7.752, 3.458, 8.356], [3.839, 8.271, 12.191], [7.082, 2.433, 9.47], [5.556, 3.719, 11.993], [1.775, 2.549, 15.561], [7.122, 0.737, 7.264], [2.515, 6.272, 6.161], [0.587, 4.054, 7.784], [0.106, 8.561, 12.417], [9.64, 7.215, 15.17], [3.313, 5.732, 10.101], [2.121, 0.061, 5.86], [1.067, 1.28, 6.196], [7.902, 5.487, 11.613], [4.037, 5.784, 5.684], [10.129, 0.573, 5.861], [1.391, 8.645, 10.109], [3.575, 5.255, 8.613], [0.416, 9.106, 7.286], [8.627, 4.169, 11.079], [7.108, 8.424, 6.865], [8.88, 6.034, 12.799], [5.492, 5.781, 6.498], [1.964, 9.177, 6.735], [6.923, 9.208, 10.828], [5.387, 8.172, 12.628], [1.657, 3.068, 8.501], [7.347, 8.009, 8.424], [1.389, 3.284, 12.695], [9.326, 8.756, 10.096], [6.373, 9.893, 6.705], [3.149, 6.825, 12.422], [1.607, 4.729, 11.97], [0.132, 9.224, 10.914], [0.985, 2.749, 5.486], [1.237, 5.369, 5.613], [8.355, 1.83, 10.337], [6.233, 7.219, 6.232], [6.572, 4.59, 6.172], [0.334, 4.105, 6.184], [7.749, 6.671, 10.544], [0.984, 4.65, 22.357], [2.818, 8.29, 24.906], [1.055, 3.356, 26.721], [4.566, 7.176, 25.193], [6.312, 5.769, 24.707], [6.589, 5.916, 21.038], [4.544, 1.568, 23.03], [8.071, 0.549, 26.658], [6.316, 0.447, 22.379], [4.562, 3.36, 26.72], [1.061, 0.547, 26.664], [4.56, 1.925, 25.195], [5.004, 9.422, 22.838], [1.066, 7.173, 25.2], [9.726, 5.887, 22.573], [8.058, 3.359, 26.717], [8.112, 1.217, 22.971], [7.197, 9.121, 21.432], [1.324, 9.871, 22.824], [1.673, 4.267, 19.554], [9.809, 4.509, 26.294], [10.164, 8.196, 17.471], [6.078, 6.417, 18.982], [2.805, 0.513, 24.709], [10.009, 0.53, 22.655], [2.584, 1.693, 21.277], [1.3, 9.517, 17.995], [2.808, 4.508, 26.294], [4.331, 9.457, 19.413], [6.31, 3.04, 24.899], [7.621, 3.658, 20.699], [4.559, 5.8, 26.661], [1.056, 1.922, 25.192], [4.573, 8.608, 26.721], [1.134, 8.378, 21.451], [1.066, 7.056, 23.089], [6.312, 4.51, 26.288], [8.066, 8.609, 26.719], [6.317, 8.293, 24.898], [10.73, 4.203, 17.972], [8.926, 4.202, 22.047], [9.81, 5.769, 24.714], [2.72, 5.706, 22.615], [3.623, 4.194, 21.714], [9.82, 9.761, 26.29], [9.82, 8.29, 24.906], [0.78, 2.041, 23.053], [1.886, 1.028, 14.989], [5.737, 2.934, 17.073], [1.071, 8.606, 26.727], [4.952, 0.496, 20.756], [3.24, 10.502, 22.562], [0.922, 3.004, 21.191], [8.062, 1.925, 25.188], [6.319, 9.758, 26.29], [9.645, 9.17, 21.938], [2.906, 9.303, 20.94], [6.314, 0.516, 24.707], [8.057, 5.801, 26.666], [8.066, 7.176, 25.194], [4.563, 0.549, 26.663], [2.808, 3.037, 24.909], [9.815, 0.516, 24.703], [2.803, 5.764, 24.711], [2.706, 8.033, 18.651], [10.815, 9.039, 19.734], [4.526, 6.821, 22.978], [6.1, 2.876, 21.701], [1.06, 5.798, 26.671], [2.818, 9.758, 26.295], [8.561, 2.626, 17.658], [9.809, 3.043, 24.901], [4.317, 2.57, 21.112], [7.941, 7.011, 23.0], [9.316, 7.678, 13.491], [10.672, 0.681, 18.051], [6.494, 5.03, 12.231], [6.142, 7.44, 22.121], [5.552, 0.254, 18.027], [11.045, 3.008, 16.467], [3.043, 2.764, 16.562], [6.867, 1.734, 14.182], [7.512, 8.476, 16.338], [4.263, 2.679, 19.245], [9.163, 5.262, 17.242], [8.737, 7.216, 17.059], [4.672, 8.752, 15.325], [7.448, 3.31, 15.208], [4.424, 0.63, 15.792], [9.211, 1.426, 19.03], [7.708, 1.724, 20.192], [2.322, 6.665, 20.874], [7.988, 7.351, 18.942], [3.08, 9.992, 14.951], [7.815, 8.712, 13.276], [7.015, 0.455, 15.518], [6.793, 5.874, 16.95], [3.012, 0.195, 18.298], [8.834, 8.643, 20.27], [1.347, 5.837, 17.595], [5.423, 8.285, 17.963], [5.892, 9.516, 16.487], [9.814, 3.384, 19.666], [4.254, 5.602, 18.643], [5.231, 7.806, 20.398], [4.34, 1.798, 17.551], [7.338, 4.03, 16.988], [6.014, 3.057, 10.549], [6.954, 4.459, 18.98], [2.544, 6.114, 18.994], [1.966, 9.091, 16.049], [1.717, 3.507, 14.25], [8.499, 10.051, 19.133], [10.304, 1.281, 20.764]]}, "run_times": ["melt and quench of 2 cells with the learned potential PET-MAD, 64 runs (186 atoms): 3,165 to 6,610 s each on 4 vCPUs (AMD EPYC, Intel Xeon).", "r²SCAN relaxation, 128 runs (186 atoms): 113 to 1,153 s each on 16 vCPUs (AMD EPYC, Intel Xeon).", "HSE06 single point, 4 runs (186 atoms): 591 to 1,228 s each on 16 vCPUs (AMD EPYC, Intel Xeon)."]}